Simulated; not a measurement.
{"formula": "TiAg", "space_group": "P4/nmm", "property": "orbital make-up of the electronic states", "method": {"name": "r²SCAN, with Löwdin's projections of the states", "program": "our DFT code", "known_error": "In our tests on 61 crystals, our DFT code and VASP agreed within 0.05 eV on a centre and 1 point on a share nine times in ten, but another choice of orbitals often changes a share by 10 to 60% of itself, and typically moves a centre by 0.1 eV, or by 0.3 for an early metal's d and 0.7 for a metal's p."}, "notes": ["Our DFT code projects the states on free atoms' orbitals, made orthogonal by Löwdin's method, and our own script averages over energy, so counts and shares are approximate.", "A shell's centre is the mean energy of the middle 80% of its filled states, over all its element's atoms, and its marks are the means around their 10% and 90% points. Its count includes its share of the bonds, so a formally empty shell has one too.", "Energies are from the Fermi level, and states are counted down to −12 eV, or −17 for Ti 3d. A shell may have gaps between its marks, so its centre is a mean and needn't be a level. Weight in a distant band can pull a mark far out, and the centre too.", "Densities of states are of both spins, and are converged to about 5%, except beside narrow peaks and in dips. Those at the Fermi level are averaged over about 0.1 eV, so beside a steep edge they take in its tail.", "The rest of the states lies in shells that aren't named, such as most elements' outer s, or in no orbital, as between the atoms. Most metals' empty p shells aren't projected on, so their neighbours' counts and shares take in part of that weight.", "The remaining notes are on the crystal's structure and ground state.", "A crystal with this formula and space group has been made, but this one began from another, predicted structure, and needn't have the same arrangement of atoms."], "caution": "The crystal's structure or ground state is in some doubt; see the notes after the results.", "structure": {"origin_choice": 2, "cell": {"a": 3.251, "c": 6.387}, "sites": [["Ti", "2c", 0.25, 0.25, 0.1271], ["Ag", "2c", 0.25, 0.25, 0.6283]], "relaxed_in": "r²SCAN", "starting_structure": "a calculated one from the Alexandria database"}, "values": {"filled_shells": {"Ti 3d": {"electrons_per_atom": 2.9, "centre_eV": -1.3, "lower_mark_eV": -4.1, "upper_mark_eV": -0.4}, "Ag 4d": {"electrons_per_atom": 9.8, "centre_eV": -5.36, "lower_mark_eV": -6.4, "upper_mark_eV": -4.3}}, "states_at_the_fermi_level_per_eV_per_atom": 0.56, "mean_states_per_eV_per_atom_in_ranges_from_the_fermi_level": {"−1.5 to 0 eV": 0.92, "−0.3 to 0 eV": 0.61, "0 to 0.3 eV": 0.5, "0 to 1.5 eV": 1.06}, "shares_at_the_fermi_level_percent": {"Ti 3d": 61, "Ag 4d": 3, "the rest": 36}, "states_at_the_fermi_level_per_eV_per_atom_of_its_element": {"Ti 3d": 0.69, "Ag 4d": 0.031}}, "ground_state": {"method": "r²SCAN", "program": "our DFT code", "energy_above_hull_meV_per_atom": 24, "magnetic_order": "antiferromagnetic", "kind_of_order_is_decided_in_this_method": false}, "notes_on_the_results": {"notes": ["Within 1.5 eV of the Fermi level the density of states, per eV and atom and averaged over about 0.1 eV, is highest (1.98) at −1.05 eV. It stays above half of that from −1.33 to −0.83 eV. Within 1.5 eV of the Fermi level it is lowest (0.48) at +0.20 eV.", "The remaining notes are on the crystal's structure and ground state.", "The crystal lies 24 meV per atom above another structure of this formula, one from the Materials Project in space group P4/nmm too, with much the same sites.", "The magnetic order is undecided, since the lowest states are too close to rank with confidence. Only some starts reach its moments, and DFT often gives such a metal moments that the real one lacks, so this one's may not be real."]}, "run_times": {"this_property": ["Our DFT code, r²SCAN single point with density of states (8 atoms, 8×8×8 k-mesh, 15×15×15 k-mesh for the density of states, spin-polarised): 30 s on 16 vCPUs (AMD EPYC)."]}}